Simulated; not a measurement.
{"material": "amorphous SiO₂/largely crystalline HfO₂ with an oxide layer of 50% Sc and 50% Tc", "family": "dipole layers between amorphous silica and largely crystalline hafnia", "design": {"dopant": "Sc", "codopant": "Tc", "share": 50}, "added_cations_1e14_per_cm2": {"Sc": 3.63, "Tc": 3.63}, "method": "Learned potentials made this structure. NEP89 quenched the two films, and PET-MAD relaxed them, and then, with every mass set to 25 u, melted the middle of the stack at 5000 K, held it at 3200 K for 4.5 ps, cooled it to 1400 K in 9 ps and then to 100 K, and relaxed it. r²SCAN at 500 eV (PAW, Γ point, dipole correction) then relaxed it for up to 12 steps, towards 0.12 eV/Å. Atoms tagged 0 stayed where the potentials put them, and those tagged 2 moved as one body. The undoped stacks' and crystalline oxides' values were calculated beforehand in the DFT code, with the same PAW files. A threshold shift is the vacuum step of a blank, which is the same stack with a layer of HfO₂, less this stack's. In trials with Tc alone, no chain of bonds joined the silica to the hafnia in 8 of 11 cells. The shift of such a cell is that of two separate faces with the oxide between them, and not of a bonded gate stack.", "check_against_measurements": "This method missed its check: for six elements, differences between mean shifts were 0.32 V off, where 0.25 was allowed and predicting no change gives 0.44. That supports a large change's direction, and not its size. The other quantities are unchecked. Measured with Sc alone, in other stacks: −0.05 V for a whole film of its oxide, with fixed charge taken out (Adachi et al., ECS Transactions 11(4), 157, 2007). No measured shift was compared for Tc.", "limits": "There is no silicon channel, gate metal or fixed charge, and the layer was put at the interface by hand. The potentials have no explicit long-range electrostatics. PET-MAD's energies favour large dipoles more than r²SCAN's do, so it probably exaggerates differences between layers. The slab's free faces can set its gap. The melt's height is fixed by an assumed volume for each oxide, which the added thickness mostly repeats.", "note": "This is one small glass. Its step scatters from glass to glass by 0.6 to 1.2 V, depending on the layer, so only the mean of many is a prediction. A state's shares are as the DFT code divides it among the atoms, and another division would give other shares.", "zero_of_the_shifts": "The blank only adds HfO₂ to HfO₂, which should shift nothing, yet its vacuum step lies 0.26 ± 0.05 V from that of the stack with no layer, for an unknown cause. So the zero of these shifts is unsure by about that much, and those from the blank were mostly more negative than the measured ones. This layer's mean shift is negative from the blank and positive from the stack with no layer, so the calculation doesn't show which way it moves a threshold.", "threshold_shift_of_all_cells_V": {"mean": -0.241, "standard_error": 0.084, "cells": 105, "mean_from_the_stack_with_no_layer": 0.039}, "r2SCAN": {"vacuum_step_hafnia_less_silica_eV": -0.899, "slab_gap_eV": 0.739, "highest_filled_state_shares": {"O": 0.95, "Si": 0.0, "Hf": 0.04, "Tc": 0.0, "Sc": 0.0}, "lowest_empty_state_shares": {"O": 0.48, "Si": 0.02, "Hf": 0.0, "Tc": 0.5, "Sc": 0.0}, "threshold_shift_V": -1.486, "largest_force_left_eV_per_angstrom": 0.168, "dopants": {"Sc": {"effective_coordination_number": 5.1, "oxygen_bond_angstrom": 2.07, "share_of_its_oxygens_on_Si": 0.47, "share_of_its_oxygens_on_Hf": 0.37}, "Tc": {"effective_coordination_number": 4.06, "oxygen_bond_angstrom": 1.734, "share_of_its_oxygens_on_Si": 0.18, "share_of_its_oxygens_on_Hf": 0.24}}, "Si_O_Si_bridges": 41, "oxygens_on_one_Si": 14, "O_O_bonds": 0}, "structure_from_the_learned_potentials": {"cell_angstrom": [10.5, 10.5, 31.0], "elements": "O Si Si Si O O O Si O O O Si Si O Si O Si Si Si O Si O O Si O O O Si Si O O O O O Si O O Si O O Si O O O O Si O O Si O O O O Si O Si O O O Si Si O O Si O O O O O O O O Hf O O Hf O O O O Hf O O Hf Hf O Hf O O O Hf O Hf O O O O O Hf O Hf O O O Hf O O Hf O O Hf Hf O O Hf O O O O Hf Hf O O O O Hf O Hf O O Hf O O O Hf O O O Hf O Hf O O Hf O O Tc O O Tc Sc O O Tc O O Sc O O O O O O Sc O O Sc O O O O Tc", "tags": "1110001111100100011011100101100111000101100000110010101100000111001000012121221112122112221111122121211122121111212222112211112222121122222211211111111111111111111111111111", "positions_angstrom": [[3.881, 3.471, 12.664], [4.443, 4.379, 11.474], [6.537, 7.206, 9.428], [1.159, 3.825, 6.211], [6.919, 7.622, 6.227], [6.469, 1.469, 6.448], [10.341, 4.063, 10.161], [9.415, 3.41, 11.347], [9.543, 0.713, 14.581], [6.673, 1.953, 12.72], [3.174, 8.34, 10.991], [8.874, 3.632, 6.537], [10.361, 4.846, 8.712], [5.45, 3.205, 14.811], [3.841, 4.795, 6.015], [1.033, 4.197, 7.798], [7.846, 0.888, 7.126], [8.256, 0.938, 10.216], [3.345, 9.856, 10.436], [4.77, 3.497, 5.616], [7.205, 5.291, 11.707], [9.823, 0.58, 10.428], [0.352, 2.863, 15.294], [8.081, 8.376, 7.111], [1.217, 0.791, 8.448], [8.63, 4.64, 12.037], [1.856, 8.238, 7.629], [1.719, 2.101, 15.806], [0.577, 10.443, 9.658], [8.982, 2.022, 6.83], [10.392, 9.069, 9.081], [6.047, 4.223, 11.353], [5.601, 7.884, 10.55], [6.772, 5.867, 13.183], [2.26, 1.358, 7.345], [3.602, 4.779, 7.614], [3.718, 9.927, 8.839], [9.673, 2.261, 14.204], [2.317, 4.683, 5.423], [8.274, 2.506, 10.618], [4.209, 2.61, 14.005], [7.567, 8.204, 8.67], [1.594, 2.268, 6.197], [10.159, 4.002, 5.585], [4.715, 6.122, 5.693], [6.066, 3.047, 6.499], [4.041, 5.93, 11.618], [4.557, 0.145, 11.21], [0.318, 7.854, 8.104], [0.245, 6.421, 8.878], [1.83, 10.394, 10.689], [8.157, 9.908, 6.57], [9.795, 0.107, 17.853], [4.162, 3.597, 8.557], [10.07, 2.621, 12.636], [4.404, 7.506, 11.615], [7.372, 3.883, 5.975], [3.384, 2.216, 8.158], [7.768, 0.681, 8.711], [3.17, 9.232, 7.462], [5.41, 7.195, 6.703], [3.85, 3.846, 10.087], [7.405, 6.176, 10.353], [8.436, 1.03, 18.002], [5.585, 6.609, 8.218], [2.811, 0.039, 6.569], [7.215, 0.083, 11.119], [9.612, 7.793, 6.984], [8.996, 4.578, 7.859], [4.389, 8.449, 6.771], [5.712, 3.369, 8.071], [0.325, 6.491, 12.674], [4.196, 0.13, 25.149], [5.248, 5.915, 15.428], [5.668, 0.131, 23.764], [8.104, 0.227, 21.316], [2.903, 8.888, 25.521], [8.188, 7.129, 23.569], [3.6, 8.746, 19.696], [9.768, 9.667, 20.732], [0.89, 0.28, 21.362], [8.191, 3.63, 23.57], [9.305, 7.255, 19.803], [4.196, 3.631, 25.151], [6.78, 5.383, 24.055], [4.222, 10.422, 17.276], [0.341, 5.537, 20.012], [5.663, 7.132, 23.761], [0.097, 1.88, 25.572], [0.096, 8.882, 25.574], [2.771, 3.739, 21.323], [7.784, 5.25, 16.5], [8.462, 3.323, 21.492], [6.468, 8.233, 16.005], [4.31, 7.499, 17.494], [2.942, 0.132, 23.563], [5.344, 8.879, 25.577], [1.673, 8.974, 21.959], [9.448, 3.63, 25.152], [7.146, 8.839, 21.7], [1.529, 5.385, 24.05], [6.23, 8.938, 19.154], [9.373, 5.22, 21.376], [1.368, 7.264, 19.784], [1.533, 1.883, 24.048], [0.412, 7.134, 23.759], [4.994, 0.345, 20.818], [6.783, 1.881, 24.057], [4.48, 3.19, 20.597], [2.719, 5.463, 16.595], [2.34, 0.186, 17.692], [7.968, 6.884, 21.304], [5.668, 3.632, 23.764], [6.773, 5.348, 21.922], [1.532, 8.883, 24.047], [0.417, 0.132, 23.758], [0.094, 5.382, 25.574], [5.341, 5.382, 25.577], [8.853, 2.527, 17.647], [5.703, 4.682, 20.184], [9.446, 7.131, 25.151], [8.194, 0.125, 23.571], [1.644, 5.554, 21.905], [4.625, 8.28, 21.903], [9.836, 5.256, 18.22], [5.976, 9.605, 17.248], [2.94, 3.633, 23.567], [9.45, 0.129, 25.15], [8.154, 5.383, 25.525], [8.157, 1.883, 25.526], [10.5, 8.805, 18.928], [2.9, 5.387, 25.52], [1.825, 1.978, 21.916], [8.576, 7.588, 13.971], [6.781, 8.881, 24.054], [2.936, 7.14, 23.565], [0.415, 3.633, 23.759], [2.904, 1.884, 25.52], [4.193, 7.133, 25.149], [5.344, 1.881, 25.577], [2.761, 7.24, 21.369], [9.659, 1.658, 21.435], [8.154, 8.88, 25.527], [8.286, 6.53, 18.005], [4.0, 5.745, 20.844], [6.925, 6.422, 19.562], [5.057, 9.215, 20.498], [1.262, 9.026, 17.353], [8.504, 3.278, 14.734], [5.93, 0.471, 12.49], [9.456, 3.992, 16.605], [7.34, 0.444, 16.94], [6.622, 9.853, 13.58], [4.306, 5.908, 16.914], [10.274, 5.707, 15.273], [7.088, 1.875, 21.998], [6.383, 7.689, 14.148], [1.51, 10.483, 19.537], [7.787, 0.752, 19.46], [4.798, 8.0, 13.076], [5.003, 4.864, 18.132], [2.868, 2.667, 14.864], [9.222, 8.141, 17.377], [10.298, 9.879, 15.939], [1.488, 3.972, 19.85], [2.045, 2.184, 17.377], [6.881, 4.474, 14.818], [1.525, 0.473, 15.714], [4.506, 1.038, 13.602], [0.616, 8.356, 14.697], [7.393, 3.659, 19.924], [10.2, 7.001, 14.141]]}, "structure_after_r2SCAN": {"cell_angstrom": [10.5, 10.5, 31.0], "elements": "O Si Si Si O O O Si O O O Si Si O Si O Si Si Si O Si O O Si O O O Si Si O O O O O Si O O Si O O Si O O O O Si O O Si O O O O Si O Si O O O Si Si O O Si O O O O O O O O Hf O O Hf O O O O Hf O O Hf Hf O Hf O O O Hf O Hf O O O O O Hf O Hf O O O Hf O O Hf O O Hf Hf O O Hf O O O O Hf Hf O O O O Hf O Hf O O Hf O O O Hf O O O Hf O Hf O O Hf O O Tc O O Tc Sc O O Tc O O Sc O O O O O O Sc O O Sc O O O O Tc", "tags": "1110001111100100011011100101100111000101100000110010101100000111001000012121221112122112221111122121211122121111212222112211112222121122222211211111111111111111111111111111", "positions_angstrom": [[3.878, 3.588, 12.581], [4.467, 4.491, 11.424], [6.518, 7.24, 9.399], [1.159, 3.825, 6.211], [6.919, 7.622, 6.227], [6.469, 1.469, 6.448], [10.376, 4.047, 10.123], [9.407, 3.481, 11.291], [9.34, 1.055, 14.434], [6.56, 2.071, 12.737], [3.168, 8.4, 10.993], [8.874, 3.632, 6.537], [10.361, 4.846, 8.712], [5.324, 3.311, 14.819], [3.841, 4.795, 6.015], [1.033, 4.197, 7.798], [7.846, 0.888, 7.126], [8.226, 0.959, 10.23], [3.324, 9.91, 10.432], [4.77, 3.497, 5.616], [7.22, 5.38, 11.642], [9.785, 0.569, 10.433], [0.221, 3.227, 15.209], [8.081, 8.376, 7.111], [1.217, 0.791, 8.448], [8.656, 4.755, 11.919], [1.856, 8.238, 7.629], [1.6, 2.46, 15.678], [0.554, 10.453, 9.656], [8.982, 2.022, 6.83], [10.392, 9.069, 9.081], [6.066, 4.294, 11.347], [5.608, 7.97, 10.498], [6.803, 6.035, 13.075], [2.26, 1.358, 7.345], [3.602, 4.779, 7.614], [3.718, 9.927, 8.839], [9.584, 2.588, 14.119], [2.317, 4.683, 5.423], [8.256, 2.532, 10.622], [4.099, 2.781, 13.955], [7.567, 8.204, 8.67], [1.594, 2.268, 6.197], [10.159, 4.002, 5.585], [4.715, 6.122, 5.693], [6.066, 3.047, 6.499], [4.092, 6.039, 11.611], [4.528, 0.227, 11.206], [0.318, 7.854, 8.104], [0.245, 6.421, 8.878], [1.806, 10.431, 10.69], [8.157, 9.908, 6.57], [9.578, 0.713, 17.472], [4.162, 3.597, 8.557], [10.115, 2.795, 12.574], [4.438, 7.612, 11.582], [7.372, 3.883, 5.975], [3.384, 2.216, 8.158], [7.768, 0.681, 8.711], [3.17, 9.232, 7.462], [5.41, 7.195, 6.703], [3.856, 3.93, 10.063], [7.398, 6.214, 10.277], [8.268, 1.693, 17.583], [5.585, 6.609, 8.218], [2.811, 0.039, 6.569], [7.174, 0.17, 11.222], [9.612, 7.793, 6.984], [8.996, 4.578, 7.859], [4.389, 8.449, 6.771], [5.712, 3.369, 8.071], [0.113, 7.117, 12.112], [3.888, 0.906, 24.712], [5.021, 6.204, 15.036], [5.361, 0.907, 23.328], [7.794, 0.994, 20.895], [2.596, 9.663, 25.085], [7.881, 7.905, 23.133], [3.431, 9.906, 19.043], [9.453, 10.364, 20.429], [0.582, 1.007, 20.945], [7.884, 4.406, 23.134], [8.961, 8.009, 19.319], [3.888, 4.406, 24.715], [6.472, 6.159, 23.619], [4.137, 10.78, 16.563], [0.024, 6.282, 19.548], [5.356, 7.907, 23.325], [-0.211, 2.656, 25.136], [-0.211, 9.658, 25.138], [2.425, 4.454, 20.901], [7.629, 5.809, 16.054], [8.174, 4.079, 21.058], [6.513, 8.339, 16.102], [3.731, 7.883, 16.904], [2.635, 0.907, 23.127], [5.036, 9.655, 25.141], [1.4, 9.713, 21.533], [9.14, 4.406, 24.716], [6.784, 9.585, 21.187], [1.222, 6.161, 23.614], [6.0, 9.708, 18.62], [9.064, 5.989, 20.921], [1.08, 7.995, 19.426], [1.226, 2.658, 23.612], [0.104, 7.91, 23.323], [5.028, 1.14, 20.422], [6.476, 2.656, 23.621], [4.179, 3.954, 20.276], [2.444, 5.618, 16.082], [2.326, 0.481, 17.406], [7.656, 7.625, 20.83], [5.36, 4.407, 23.328], [6.452, 6.123, 21.487], [1.225, 9.659, 23.611], [0.109, 0.908, 23.322], [-0.213, 6.158, 25.138], [5.034, 6.158, 25.141], [8.718, 3.199, 17.329], [5.4, 5.423, 19.788], [9.138, 7.907, 24.715], [7.886, 0.9, 23.135], [1.351, 6.271, 21.486], [4.274, 9.092, 21.334], [9.579, 6.028, 17.764], [5.938, 10.178, 16.665], [2.633, 4.409, 23.131], [9.143, 0.904, 24.714], [7.847, 6.159, 25.089], [7.849, 2.659, 25.09], [10.215, 9.506, 18.604], [2.593, 6.163, 25.084], [1.51, 2.729, 21.465], [8.435, 8.085, 13.624], [6.474, 9.657, 23.618], [2.629, 7.916, 23.129], [0.108, 4.409, 23.323], [2.597, 2.66, 25.084], [3.885, 7.909, 24.713], [5.037, 2.656, 25.141], [2.436, 7.945, 20.986], [9.359, 2.417, 20.982], [7.847, 9.656, 25.091], [7.923, 7.29, 17.473], [3.715, 6.589, 20.297], [6.624, 7.137, 19.098], [4.87, 10.032, 20.007], [1.079, 9.471, 17.092], [8.41, 3.648, 14.507], [5.844, 0.576, 12.551], [9.375, 4.647, 16.29], [7.176, 1.141, 16.492], [6.468, 10.092, 13.828], [3.946, 6.283, 16.442], [10.172, 6.094, 14.663], [6.804, 2.658, 21.564], [6.377, 7.774, 14.151], [1.185, 11.091, 19.15], [7.565, 1.444, 19.018], [4.876, 8.196, 12.998], [4.719, 5.397, 17.722], [2.705, 3.0, 14.672], [9.076, 8.797, 16.886], [10.174, 10.227, 15.675], [1.177, 4.73, 19.389], [2.054, 2.496, 17.21], [6.719, 4.653, 14.684], [1.404, 0.858, 15.489], [4.375, 1.192, 13.547], [0.525, 8.748, 14.305], [7.094, 4.408, 19.5], [10.067, 7.476, 13.652]]}, "run_times": ["melt and quench of 2 cells with the learned potential PET-MAD, 64 runs (172 atoms): 2,296 to 7,483 s each on 4 vCPUs (AMD EPYC, Intel Xeon).", "r²SCAN relaxation, 128 runs (172 atoms): 174 to 1,281 s each on 16 vCPUs (AMD EPYC, Intel Xeon).", "HSE06 single point, 4 runs (172 atoms): 741 to 2,002 s each on 16 vCPUs (AMD EPYC, Intel Xeon)."]}